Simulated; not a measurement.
{"formula": "BiInTe", "space_group": "Pnma", "property": "electronic permittivity and Born charges", "method": {"name": "HSE06 perturbation theory, with the ions held, on the structure from r²SCAN+rVV10", "program": "dft", "known_error": "In our tests of HSE06 on 19 crystals without moments, the electronic permittivity was typically 2% from the measured one, and at worst 35% too low."}, "notes": ["The structure's stability wasn't tested in HSE06.", "The remaining notes are on the crystal's structure and ground state.", "The ground state's two gaps alone don't show whether spin–orbit coupling has inverted the bands.", "Without spin–orbit coupling, the gap in r²SCAN+rVV10 of a compound of Pb, Bi or Po can be far wider than the real one, as it is in PbTe and Bi₂Te₃.", "With spin–orbit coupling a gap in r²SCAN+rVV10 is usually too narrow, unless the bands are inverted, so it needn't be nearer the real one than the gap without."], "caution": "Some of these results are doubtful; see the notes after them.", "structure": {"cell": {"a": 17.417, "b": 4.414, "c": 5.393}, "sites": [["Bi", "4c", 0.0322, 0.25, 0.1655], ["In", "4c", 0.1699, 0.25, 0.8651], ["Te", "4c", 0.3261, 0.25, 0.0216]], "relaxed_in": "r²SCAN+rVV10", "starting_structure": "a calculated one from the Open Quantum Materials Database"}, "values": {"electronic_permittivity": null, "refractive_index": null, "principal_refractive_indices": null, "birefringence": null, "reflectance_below_the_gap": null, "electronic_polarisability_Å3_per_formula_unit": null, "electronic_permittivity_tensor": null, "born_charges_e": null}, "ground_state": {"method": "r²SCAN+rVV10", "program": "dft", "energy_above_hull_meV_per_atom": 0, "magnetic_order": "none"}, "notes_on_the_results": {"notes": ["The numbers that follow are only as calculated, and are too unsure to count as results. The response to a field didn't converge with the k-points of our usual mesh, and no finer one was run.", "Electronic permittivity ε∞, with the ions held: 14.31 along a, 13.13 along b and 10.14 along c, with a mean of 12.53. Well below the gap and above the vibrations, the mean gives a refractive index of 3.539, and the birefringence is 0.599.", "Born charges in e, as means over directions: Bi +0.14 (principal values −0.09, +0.24 and +0.28), In +2.84 (principal values +2.35, +2.87 and +3.29), Te −2.98 (principal values −3.69, −3.10 and −2.14).", "Where the gap without exact exchange is narrow or closed, as it is here, HSE06's electronic permittivity can be far off.", "Spin–orbit coupling more than halves the gap in r²SCAN+rVV10, so these values, which leave it out, may be far off."]}, "run_times": {"this_property": ["HSE06 single point (12 atoms, 24 k-points): 31 s on 16 vCPUs (AMD EPYC).", "HSE06 DFPT permittivity and Born charges with their ground state (12 atoms, 24 k-points): 19 min on 32 vCPUs (AMD EPYC).", "Together these used 10 vCPU-hours."]}}